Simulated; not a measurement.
{"formula": "FeNbTe2", "space_group": "P2_1/c", "property": "magnetic moments under pressure", "method": {"name": "r²SCAN+rVV10, from cells of slightly less and more volume with the shape and atoms relaxed, at 0 K", "program": "dft", "known_error": "In our tests of r²SCAN on three strongly magnetic metals, the net moment's fall with pressure was within 12% of the measured one in two of them, but three times too small in YFe₂, and in 29 crystals whose d ln m/d ln V was 1 or more, another meta-GGA found no magnetic order in half, and typically differed by a factor of two in the rest."}, "notes": ["Its molecules, chains or layers are only weakly bound to one another, so the modulus, and any slope per GPa, is rough.", "The values leave out spin–orbit coupling.", "The remaining notes are on the crystal's structure and ground state.", "r²SCAN+rVV10 can give a metal moments that are too large, or that the real one lacks, and can choose the wrong order.", "r²SCAN puts the magnetic metals Cr, Fe and Co too low in energy beside many of their compounds, so this crystal's energy above the hull may be too high."], "caution": "The crystal's structure or ground state is in some doubt; see the notes after the results.", "values": {"log_moment_slope_with_log_volume": 0.59, "hydrostatic_bulk_modulus_GPa": 31.2}, "structure": {"cell": {"a": 7.404, "b": 6.357, "c": 8.1, "beta": 92.94}, "sites": [["Fe", "4e", 0.1066, 0.1394, 0.4933], ["Nb", "4e", 0.0216, 0.5277, 0.6913], ["Te", "4e", 0.2297, 0.7514, 0.9682], ["Te", "4e", 0.3092, 0.2394, 0.7534]], "relaxed_in": "r²SCAN+rVV10", "starting_structure": "a measured one from the Crystallography Open Database"}, "ground_state": {"method": "r²SCAN+rVV10", "program": "dft", "energy_above_hull_meV_per_atom": 50, "magnetic_order": "ferrimagnetic", "kind_of_order_is_decided_in_this_method": false}, "notes_on_the_results": {"notes": ["With 2% less and more volume (steps of 0.02 in ln V), and the shape and atoms relaxed, in the same magnetic order, the pressure changes by +0.69 and −0.56 GPa, which is a bulk modulus of 31.2 GPa. Each 1% of volume changes a by 0.64%, b by 0.23% and c by 0.13%, and the angles too.", "The integral of the spin density's size, which is 0.87 μB per atom, changes by −1.18% when squeezed and by +1.16% when stretched, so d ln m/d ln V is 0.59. The net moment changes by −0.004 and +0.003 μB per formula unit.", "The remaining notes are on the crystal's structure and ground state.", "The magnetic order is undecided, since the lowest states are too close to rank with confidence."]}, "run_times": {"this_property": ["r²SCAN+rVV10 relaxation in a fixed cell, 9 runs (16 atoms, 240 k-points, spin-polarised): from 61 s (4 steps) to 2.8 min (6 steps) on 16 vCPUs (AMD EPYC), summing to 16 min."]}}